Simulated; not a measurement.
{"formula": "GeTaS3", "space_group": "Pnma", "property": "surface energy and work function", "of": {"face": "(1 0 1)", "termination": "Ge, with S at 0.70 Å and S at 1.97 Å beneath it as cut"}, "method": {"name": "r²SCAN+rVV10 on a slab", "program": "dft", "known_error": "In our r²SCAN tests, work functions were 0.2 eV too low on average and up to 0.7 (37 faces of 16 crystals), and five elements' mean surface energies within 21% of measurement; compounds' are untested."}, "notes": ["The surface stress is rough: in our test on one face of a metal, it went from 0.8 to 1.9 N/m with the mesh and the thickness.", "Layers, chains or molecules can stay where the learned potential left them, with forces under the limit, so the outer atoms' moves are unsure.", "The cut isn't flat, but goes round some atoms.", "The cut breaks no bond between nearest neighbours.", "The slab is bare and stoichiometric. A learned potential (PET-OMat) chose its cut and starting positions, from which r²SCAN+rVV10 relaxed it. A reconstruction may have been missed, and no other thickness was tried.", "The values leave out spin–orbit coupling."], "values": {"surface_energy_J_per_m2": 0.15, "work_function_eV": 4.76, "tensile_surface_stress_averaged_over_directions_N_per_m": 0.2, "outer_atoms_move_out_from_slab_middle_A": {"Ge": 0.09}}, "structure": {"cell": {"a": 14.736, "b": 3.401, "c": 9.172}, "sites": [["Ge", "4c", 0.1926, 0.25, 0.133], ["Ta", "4c", 0.4419, 0.25, 0.8853], ["S", "4c", 0.1809, 0.25, 0.3958], ["S", "4c", 0.4184, 0.25, 0.6113], ["S", "4c", 0.4392, 0.25, 0.1524]], "relaxed_in": "r²SCAN+rVV10", "starting_structure": "a calculated one from the Alexandria database", "slab": {"atoms": 40, "thickness_A": 15.6, "surface_cell": {"a": 3.4, "b": 17.36, "gamma": 90.0}}}, "ground_state": {"method": "r²SCAN+rVV10", "program": "dft", "energy_above_hull_meV_per_atom": 96, "magnetic_order": "none"}, "run_times": {"this_property": ["The learned potential PET-OMat, first guess at the structure, which DFT may not use (20 atoms): 8 s on 4 vCPUs (AMD EPYC).", "The learned potential PET-OMat, screening and relaxations of candidate slabs, 4 runs: from 35 s (at most 112 atoms, 1 face) to 3.3 min (at most 112 atoms, 13 faces) on 16 vCPUs, summing to 6.9 min.", "r²SCAN+rVV10 relaxation in a fixed cell, 3 runs (cell with vacuum): from 16 s (20 atoms, 44 k-points, 4 steps) to 69 s (40 atoms, 33 k-points, 6 steps) on 16 vCPUs (AMD EPYC), summing to 2.2 min.", "r²SCAN+rVV10 single point, 6 runs: from 15 s (20 atoms, 96 k-points, cell with vacuum) to 57 s (40 atoms, 64 k-points, cell with vacuum) on 16 vCPUs, summing to 3.1 min.", "Together these used 3.3 vCPU-hours.", "These runs were for 3 cuts of its faces together."]}}